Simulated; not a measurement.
{"material": "amorphous Si₇₃Al₂₇ oxynitride with 58% N", "nominal_atomic_percent": {"Al": 11.04, "N": 34.29, "O": 24.83, "Si": 29.85}, "how_its_cells_were_made": "The learned potential PET-MAD-S 1.6 cooled 6 melts of about 100 atoms (starting temperature 3700 to 4400 K) at 82 to 96 K/ps, with its pressure corrected to DFT's, to 45% of their starting temperature, and then to 300 K in a few ps. VASP, in r²SCAN+rVV10 without spin, then relaxed each glass's atoms and volume at 0 K. Springs kept the hot anions from pairing. So fast a quench leaves more disorder than a real glass has, and the composition may really crystallise or unmix.", "cell": "Number 1 of 6. One cell's values scatter about the glass's.", "atoms_in_the_cell": {"Al": 11, "N": 35, "O": 26, "Si": 31}, "structure": {"method": "A learned potential's quench, last relaxed in r²SCAN+rVV10 by our DFT code.", "cubic_cell_side_angstrom": 10.547, "positions_angstrom": {"Al": [[7.41, 10.27, 5.56], [5.0, 3.22, 2.84], [7.93, 7.52, 4.08], [8.95, 1.66, 0.87], [2.0, 1.27, 6.86], [0.5, 0.78, 9.06], [3.82, 3.63, 5.68], [2.21, 4.11, 3.03], [4.01, 2.88, 10.47], [5.17, 7.13, 4.86], [9.91, 3.76, 9.25]], "N": [[5.11, 2.41, 6.2], [0.99, 2.8, 2.51], [8.89, 1.61, 2.92], [9.0, 10.35, 1.2], [6.58, 8.48, 0.87], [4.19, 7.04, 0.99], [10.44, 2.14, 10.34], [10.49, 5.47, 8.97], [9.18, 7.67, 0.01], [4.56, 5.43, 5.96], [5.17, 4.26, 10.39], [4.13, 9.86, 2.22], [4.3, 8.03, 6.2], [4.83, 0.05, 7.67], [4.28, 6.49, 8.72], [5.58, 10.22, 5.14], [6.87, 6.62, 5.22], [9.2, 3.24, 7.63], [6.43, 0.2, 2.46], [10.45, 2.7, 5.17], [2.69, 10.28, 5.99], [0.2, 5.45, 6.18], [5.1, 10.38, 10.3], [7.53, 2.95, 1.13], [6.76, 5.41, 7.92], [4.54, 2.08, 1.48], [7.97, 1.44, 5.85], [2.13, 6.79, 7.64], [8.19, 6.69, 2.47], [6.72, 5.99, 0.17], [6.48, 2.87, 3.81], [5.55, 8.09, 3.35], [1.64, 6.96, 10.39], [9.09, 4.09, 3.18], [2.25, 3.1, 6.52]], "O": [[3.61, 3.41, 3.89], [7.2, 3.97, 6.12], [6.33, 8.05, 8.84], [9.55, 7.45, 5.03], [1.64, 4.86, 4.5], [7.83, 9.97, 9.5], [0.08, 9.66, 5.72], [2.04, 8.32, 1.99], [0.16, 6.27, 3.21], [0.16, 1.2, 7.32], [8.11, 9.48, 3.93], [2.45, 5.48, 2.02], [10.04, 5.36, 0.94], [2.25, 0.67, 8.65], [2.32, 3.08, 0.18], [1.6, 7.73, 4.89], [1.6, 10.16, 3.61], [1.83, 0.52, 1.15], [10.46, 9.81, 9.51], [3.15, 8.96, 9.25], [10.19, 7.7, 7.55], [4.23, 1.99, 8.99], [6.64, 2.49, 8.32], [8.17, 9.14, 6.6], [8.11, 4.07, 9.56], [5.29, 4.94, 2.42]], "Si": [[0.99, 3.95, 5.76], [7.76, 7.22, 0.93], [9.61, 8.53, 6.31], [6.88, 4.12, 0.08], [6.4, 9.29, 9.89], [1.55, 9.39, 5.08], [5.45, 9.81, 3.55], [9.47, 5.57, 2.46], [6.38, 5.45, 6.25], [2.33, 9.9, 2.2], [5.27, 1.76, 7.75], [5.1, 8.26, 1.73], [2.48, 6.9, 1.32], [2.79, 7.35, 9.14], [6.65, 2.51, 5.44], [0.52, 6.47, 4.78], [5.98, 6.47, 9.01], [10.49, 6.47, 10.33], [0.49, 6.29, 7.6], [4.32, 9.74, 6.26], [8.15, 10.54, 2.64], [9.16, 9.4, 10.32], [7.6, 3.82, 7.92], [7.8, 3.02, 2.81], [3.79, 10.48, 9.05], [5.13, 0.56, 1.34], [10.15, 2.72, 3.5], [5.12, 5.56, 0.96], [9.49, 2.07, 6.47], [1.29, 2.14, 0.97], [3.76, 6.63, 7.04]]}}, "density": {"method": "The volume that VASP's r²SCAN+rVV10 gave after the learned potential's quench.", "known_error": "It was 4% from the measured density (root mean square) in 45 oxide glasses and dense films.", "g_per_cm3": 2.94}, "thermal_conductivity": {"method": "Calculated by the harmonic theory of Allen and Feldman, in r²SCAN+rVV10 without spin, by our plane-wave PAW DFT code. That relaxed the cell's atoms again at its volume, to 0.003 eV/Å, and found its force constants by perturbation theory, at 500 eV and Γ. They were interpolated to 4×4×4 wavevectors, with the long-ranged forces of the Born charges. A mode's diffusivity sums its couplings to the others by the heat flux, and we gave that sum's delta function a Gaussian's standard deviation of 1.7 meV, which is four spacings of the lower half of the modes. The modes have Bose–Einstein statistics, and the structure is frozen at every temperature. Anharmonicity, the long free paths of sound waves, any electrons' heat and a film's interfaces are left out.", "known_error": "It usually reads low, and it failed its check on films. For about 55 bulk oxide glasses at room temperature, it gave a median 0.8 of the measured value, and 0.65 to 1.1 for eight in ten. About a quarter of those were measured as diffusivities, which we multiplied by our own heat capacities. For 19 oxide and nitride films the median was 0.8 too, but that range was 0.5 to 1.6, and it predicted the changes between one laboratory's films no better than assuming none. In–Zn and In–Ga–Zn oxides read 0.45 to 0.75, and no oxide of Hf or Zr could be checked. Other temperatures are nearly unchecked, and the cold values can be much lower still, as Si₃N₄'s was at 100 K.", "cautions": ["Some of these results are doubtful; see the notes after them."], "at_300_k_w_per_m_k": 1.27, "along_x_y_and_z_at_300_k_w_per_m_k": [1.29, 1.25, 1.27], "by_temperature_w_per_m_k": {"100 K": 0.477, "150 K": 0.761, "200 K": 0.98, "250 K": 1.14, "300 K": 1.27, "400 K": 1.44, "500 K": 1.54, "600 K": 1.61}, "notes_on_the_results": {"cautions": ["In this cell, halving or doubling the Gaussian changes the value at 100 K by 16%."]}}, "dielectric_response": {"method": "Perturbation theory in r²SCAN+rVV10 by our DFT code, on a shifted 2×2×2 mesh, with the ions' part from the harmonic modes at Γ. One soft mode can dominate that part in a cell.", "known_error": "These weren't themselves checked against measurements. In 356 oxide cells both constants were a median 2% above those of a method in VASP, whose static constant erred by about 25% against measured oxides. That one was 1.6 to 1.8 times too high for five of nine films with much La or Zr, and only 0.4 to 0.6 of the four highest measured constants, those of Nb₂O₅, SrTa₂O₆, LaLuO₃ and a bismuth borate.", "electronic_dielectric_constant": 3.4, "static_dielectric_constant": 7.63, "mean_born_charges_e": {"Al": 2.77, "N": -2.28, "O": -1.94, "Si": 3.21}}, "run_times": ["r²SCAN+rVV10 relaxation, perturbation theory with a field and Allen–Feldman sums in our DFT code (103 atoms): 345 s on 16 vCPUs (AMD EPYC)."]}